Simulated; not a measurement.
{"formula": "Sc8Zr2In", "space_group": "C2/m", "property": "magnetic ground state among collinear orders", "method": {"name": "r²SCAN", "program": "dft", "known_error": "On metals with no moment on V to Ni or in an f shell in our tests, it told rightly whether a magnet has a net moment or is an antiferromagnet in 4 of 7, gave moments to 7 of 18 that have no magnetic order, and made weak magnets' moments several times too large. Its competing phases and elements may have used any of our builds. Put on one zero, their energies agreed within 0.13 meV per atom in nine of ten, but about one magnetic run in fifty ended in another state."}, "notes": ["The moments are spins alone, and a site's is that within a sphere whose radius is about 0.4 of its atom's shortest bond.", "A label such as Sc1 counts that element's sites, in the structure's order.", "The polarisation is averaged over about 0.1 eV."], "caution": "Some of these results are doubtful; see the notes after them.", "structure": {"cell": {"a": 16.596, "b": 4.541, "c": 7.266, "beta": 105.2}, "sites": [["Sc", "4i", 0.0946, 0, 0.4412], ["Sc", "4i", 0.1811, 0, 0.9039], ["Sc", "4i", 0.36, 0, 0.8197], ["Sc", "4i", 0.4565, 0, 0.276], ["Zr", "4i", 0.2805, 0, 0.3804], ["In", "2a", 0, 0, 0]], "relaxed_in": "r²SCAN", "starting_structure": "a calculated one from the Alexandria database"}, "values": {"magnetic_order": "ferromagnetic", "kind_of_order_is_decided_in_this_method": false, "net_moment_μB_per_formula_unit": 2.16, "magnetisation_T": 0.095, "site_moments_μB": {"Sc1": 0.12, "Sc2": 0.21, "Sc3": 0.21, "Sc4": 0.28, "Zr": -0.07}, "spin_polarisation_at_fermi_level_percent": 3, "list_of_orders": [{"order": "parallel spins", "energy_meV_per_magnetic_atom": 0}, {"order": "no moments", "energy_meV_per_magnetic_atom": 5.1}]}, "ground_state": {"method": "r²SCAN", "program": "dft", "energy_above_hull_meV_per_atom": 59}, "notes_on_the_results": {"notes": ["By their coarse meshes of k-points, the list's energies can be several meV off.", "The magnetic order is undecided, since the lowest states are too close to rank with confidence. One of them has no moments, and the values are for another. DFT often gives a metal weak moments that the real one lacks, so this one's may not be real.", "This is the lowest state found from eight collinear starts. The list's distances and energies, per magnetic atom, are from rougher runs with fewer k-points, on the structure relaxed from parallel spins. With the two compared states relaxed and with the full k-points, the best other state lies 3.3 meV per magnetic atom higher. The atoms that count as magnetic here are 3/4 of the Sc."]}}